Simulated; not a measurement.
{"formula": "HfTiMo4", "space_group": "F-43m", "property": "electric field gradients and quadrupole couplings", "method": {"name": "r²SCAN", "program": "dft", "known_error": "In our tests on 74 crystals, 83 quadrupole couplings of various elements lay typically 10% from the measured ones, and within 25% four times in five, though small ones can be far off."}, "notes": ["Vzz at other sites: Hf 0 by symmetry, Ti 0 by symmetry.", "Spin–orbit coupling is left out, which can move the gradients at and beside Hf. In our tests it moved some heavy elements' by next to nothing, and Bi's in Bi₂Se₃ by over half."], "caution": "Some of these results are doubtful; see the notes after them.", "values": {"sites": null}, "structure": {"cell": {"a": 7.472}, "sites": [["Hf", "4a", 0, 0, 0], ["Ti", "4c", 0.25, 0.25, 0.25], ["Mo", "16e", 0.6249, 0.6249, 0.6249]], "relaxed_in": "r²SCAN", "starting_structure": "a calculated one from the Alexandria database"}, "ground_state": {"method": "r²SCAN", "program": "dft", "energy_above_hull_meV_per_atom": 80, "magnetic_order": "none"}, "notes_on_the_results": {"notes": ["The gradients are for atoms at rest. Vzz is the tensor's principal value of largest size, in 10²¹ V/m², and η its asymmetry. C_Q is the size of eQVzz/h, for ⁹⁵Mo, which has spin 5/2 and Q = −22 mb (Stone, IAEA, INDC(NDS)-0833, 2021). None is given as a value, since a gradient at Mo didn't settle.", "The gradient at Mo didn't settle, since its Vzz of about +0.85 changes by 0.45 on a coarser mesh of k-points.", "At another element's site that isn't called unsure, a coarser mesh of k-points may change the gradient by up to a quarter, or by 0.04 × 10²¹ V/m² where it is small."]}, "run_times": {"this_property": ["r²SCAN single point with electric field gradients, 2 runs (6 atoms): 20 s (12×12×12 k-mesh) and 35 s (16×16×16 k-mesh) on 4 vCPUs (Intel Xeon)."]}}